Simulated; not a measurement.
{"property": "core-level binding energies and their shifts (XPS)", "molecule": "Ti(NMe2)4", "molecule_name": "tetrakis(dimethylamido)titanium", "structure_from": "One conformer of a single free molecule, which r²SCAN+rVV10 in our DFT code relaxed from the learned potential OrbMol's. Some such vapours are largely dimers, and some of these compounds may never have been made.", "series": ["Core levels of compounds of Ti, as free molecules, changing the ligands", "Core levels of the compounds M(NMe2)4, as free molecules, changing the central atom M"], "definition": "A binding energy is the energy that takes one electron out of that atom's core shell, with the other electrons relaxed and the nuclei held, as in the main line of an X-ray photoelectron spectrum (XPS). It counts from the vacuum level. A shift is this line less the other, so that a positive one is a higher binding energy. Its initial-state part is the change in the depth of the shell's Kohn–Sham level without a hole, and its final-state part is the rest, which is negative where the hole is better screened. Satellites, multiplets and vibrations are left out.", "method": "Plane-wave PAW DFT in VASP 6.6.1, in r²SCAN, HSE06, RPBE and PBEsol, all on that one structure, with a cutoff of 450 eV, real-space projectors, Gaussian smearing of 0.05 eV and a cube 18 Å wide, with the Coulomb kernel cut off. The PAW files are Ti_sv, C, N_GW and H. Each energy is the difference of two self-consistent total energies, with and without the hole (ΔSCF). The hole is spherical and has no spin, and the rest of the core is frozen. The runs have no spin. The electron leaves the molecule. With a hole the bands' fillings are held, with few or no empty bands, so VASP's warnings of too few bands and of their order are expected. The energy is minimised until a step gains under 3 meV, or for at most 40 steps (twice, if those still gain over 30), in PBEsol from the ground state's orbitals, and then in each other functional from the last one's. That aims at the state which grows out of the ground state, though where the hole pulls an empty level down, electrons can drift into it. Charges are Bader's, from critic2, and count the hole's own. They're only a rough guide to a shift, since a hole makes its atom's basin swell, and the border between two atoms of one element moves easily.", "scale": "The calculation gives only differences, so each functional is made to match one measured line of each element, which no shift depends on: Ti 2p3/2 at 453.8 eV from the Fermi level in titanium (as given by the X-Ray Data Booklet), with HSE06 made to match r²SCAN on TiCl4 gas instead; C 1s at 290.84 eV in CH4 gas (as given by Wang and Chong, 2025); N 1s at 405.52 eV in NH3 gas (as given by Jana and Herbert, 2023). ", "known_errors": "Our lab check was on free molecules. r²SCAN missed 90 measured shifts between two gases or two atoms of one by 0.14 eV on average, or 7% of their mean size (HSE06 by 0.16 eV, RPBE by 0.21 eV and PBEsol by 0.17 eV), and by 0.8 at most, and had the right sign in 86 of the 86 of 0.2 eV or more. That met our own marks. A transition metal's own line in a compound is less sure: r²SCAN missed 6 measured shifts of Ti, Cr, Fe and Co between gases by 0.45 eV on average, or 18% (HSE06 by 0.30 eV). The scale of Ti is set in a metallic crystal, and carries over to other materials less well. On such scales r²SCAN's binding energies of gases were off from measurements by -0.1 to +0.1 eV for Sn, -1.2 to -0.3 eV for Ti, -1.1 to -0.3 eV for Cr, +0.3 to +0.4 eV for Fe and +0.2 to +0.9 eV for Co (at most 0.3%), and no other element was tested. A distance between such a line and another element's has that error too, and shifts between like compounds should be surer. On the molecules by which we chose the PAW files, r²SCAN's shifts differed on average from those of all-electron PySCF, whose whole core relaxes, by 0.09 eV for Ti (3%; 3 molecules; 0.10 eV in the final-state part alone), 0.05 eV for C (1%; 10 molecules; 0.03 eV in the final-state part alone) and 0.04 eV for N (1%; 8 molecules; 0.02 eV in the final-state part alone). A line also depends on its structure: bonds 0.02 Å shorter moved one molecule's Hf 4f by 0.22 eV.", "lines": [{"line": "Ti 2p3/2", "atom": "Ti1", "which_is": "Ti bonded to 4 N", "atoms_like_it_with_itself": 1, "bond_lengths_ang": {"N": [1.91, 1.91, 1.91, 1.91]}, "binding_energy_eV": {"r²SCAN": 460.57, "HSE06": 460.57, "RPBE": 460.4, "PBEsol": 460.31}, "shifts": [{"from": "free TiCl4's Ti bonded to 4 Cl", "eV": {"r²SCAN": -4.39, "HSE06": -4.39, "RPBE": -4.2, "PBEsol": -4.25}, "initial-state_part_in_r²SCAN_eV": -3.88, "final-state_part_in_r²SCAN_eV": -0.51}], "in_r²SCAN": {"bader_charge_without_and_with_the_hole_e": [2.03, 1.75]}}, {"line": "C 1s", "atom": "C2", "which_is": "C bonded to 3 H and N", "atoms_like_it_with_itself": 8, "bond_lengths_ang": {"H": [1.09, 1.1, 1.1], "N": [1.44]}, "binding_energy_eV": {"r²SCAN": 290.77, "HSE06": 290.8, "RPBE": 290.7, "PBEsol": 290.75}, "shifts": [{"from": "free CH4's C bonded to 4 H", "eV": {"r²SCAN": -0.07, "HSE06": -0.04, "RPBE": -0.14, "PBEsol": -0.09}, "initial-state_part_in_r²SCAN_eV": 0.88, "final-state_part_in_r²SCAN_eV": -0.95}], "in_r²SCAN": {"bader_charge_without_and_with_the_hole_e": [0.41, -0.73], "range_of_the_like_atoms'_initial-state_shifts_from_this_one_eV": [0.0, 0.11]}}, {"line": "N 1s", "atom": "N3", "which_is": "N bonded to 2 C and Ti", "atoms_like_it_with_itself": 4, "bond_lengths_ang": {"C": [1.44, 1.45], "Ti": [1.91]}, "binding_energy_eV": {"r²SCAN": 402.84, "HSE06": 402.9, "RPBE": 402.77, "PBEsol": 403.0}, "shifts": [{"from": "free NH3's N bonded to 3 H", "eV": {"r²SCAN": -2.68, "HSE06": -2.62, "RPBE": -2.75, "PBEsol": -2.52}, "initial-state_part_in_r²SCAN_eV": -0.29, "final-state_part_in_r²SCAN_eV": -2.39}], "in_r²SCAN": {"bader_charge_without_and_with_the_hole_e": [-1.27, -1.19]}}], "agreement_of_the_functionals": {"shifts_whose_sign_they_agree_on": 2, "shifts_whose_sign_they_disagree_on": 0, "other_shifts_within_0.1_eV_of_zero_in_one_or_more": 1, "their_mean_span": "0.17 eV, or 7% of the shifts' mean size"}, "structure": {"about": "In Å. The atoms with lines are numbered.", "atoms": ["Ti1 0.00 0.00 0.00", "C2 -2.98 0.13 -0.60", "N3 1.02 1.44 -0.74", "C -1.56 -0.81 -2.29", "N -1.63 -0.19 -0.99", "H -2.14 -1.74 -2.33", "H -1.94 -0.15 -3.08", "H -0.52 -1.06 -2.55", "H -3.45 0.83 -1.31", "H -3.00 0.58 0.39", "H -3.61 -0.77 -0.57", "C 2.42 -1.79 -0.43", "N 1.03 -1.61 -0.11", "C 0.33 -2.86 0.07", "H 2.55 -2.37 -1.35", "H 2.91 -0.83 -0.56", "H 2.95 -2.34 0.37", "H -0.73 -2.69 0.28", "H 0.75 -3.45 0.90", "H 0.39 -3.49 -0.83", "C 0.83 2.16 -1.97", "C 2.10 1.98 0.06", "H 0.00 1.73 -2.54", "H 1.73 2.13 -2.60", "H 0.60 3.22 -1.79", "H 2.20 1.43 1.00", "H 3.06 1.92 -0.47", "H 1.93 3.04 0.31", "C -0.27 -0.49 2.99", "N -0.42 0.36 1.83", "C -0.87 1.69 2.17", "H 0.08 -1.48 2.70", "H 0.45 -0.07 3.71", "H -1.23 -0.61 3.52", "H -0.95 2.31 1.28", "H -1.86 1.67 2.65", "H -0.18 2.19 2.87"]}, "run_times": ["the ground state of a molecule in VASP, in PBEsol and then RPBE and then r²SCAN and then HSE06 (37 atoms): 370 s on 16 vCPUs (AMD EPYC).", "a core hole of a molecule in VASP, in PBEsol and then RPBE and then r²SCAN and then HSE06, 3 runs (37 atoms): 323 to 353 s each on 16 vCPUs (AMD EPYC)."]}